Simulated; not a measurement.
{"formula": "K3GdF6", "space_group": "P2_1/c", "property": "relaxed structure and ground state", "method": {"name": "PBEsol", "program": "dft", "in_general": "The crystal is relaxed with density functional theory in a plane-wave PAW code, using PBEsol, a GGA functional, with spin. DFT starts from a learned potential's guess (PET-MAD or PET-OMat) where that lies near the starting structure, and from the starting structure too where the guess goes far. A few collinear magnetic orders are tried wherever a moment survives, and the relaxation keeps the starting symmetry unless such an order lowers it. All this is at 0 K, for perfectly ordered crystals, without zero-point energy, spin–orbit coupling, a Hubbard U or long-range dispersion forces."}, "notes": ["This is the lowest state found from eight collinear starts."], "caution": "Some of these results are doubtful; see the notes after them.", "values": {"volume_Å3_per_atom": 18.79, "density_g_per_cm3": 3.43, "formation_energy_eV_per_atom": -3.29, "band_gap_eV": 4.53, "least_direct_gap_eV": 5.47, "magnetic_order": "ferromagnetic", "net_spin_moment_μB_per_formula_unit": 7.0, "largest_atomic_spin_moment_μB": 6.77}, "structure": {"cell": {"a": 6.323, "b": 6.579, "c": 10.918, "beta": 124.18}, "sites": [["K", "2a", 0, 0, 0], ["K", "4e", 0.2218, 0.0535, 0.7416], ["Gd", "2d", 0.5, 0, 0.5], ["F", "4e", 0.1656, 0.1805, 0.4476], ["F", "4e", 0.2458, 0.7302, 0.4199], ["F", "4e", 0.3983, 0.0676, 0.2744]], "relaxed_in": "PBEsol", "starting_structure": "a calculated one from the Materials Project", "before_relaxation": {"space_group": "P2_1/c", "cell": {"a": 6.321, "b": 6.611, "c": 10.834, "beta": 124}, "sites": [["K", "2a", 0, 0, 0], ["K", "4e", 0.2217, 0.0571, 0.7424], ["Gd", "2d", 0.5, 0, 0.5], ["F", "4e", 0.1635, 0.1791, 0.448], ["F", "4e", 0.2471, 0.7288, 0.4207], ["F", "4e", 0.3966, 0.0674, 0.2717]]}}, "notes_on_the_results": {"notes": ["Relaxed K₃GdF₆: space group P2_1/c, 20 atoms in the primitive cell, 18.79 Å³ per atom, 3.43 g/cm³", "Neighbours: K1 has 6 F (2 at 2.55 and 4 at 2.65 Å) [KF₆ octahedron, angles 82 to 98°]. K2 has 7 F at 2.63 to 3.14 Å [1 more F at 3.52 Å]. Gd has 6 F (2 at 2.20, 2 at 2.21 and 2 at 2.22 Å) [GdF₆ octahedron]. F1 has 1 Gd at 2.20 Å and 4 K (2 at 2.55 to 2.64 and 2 at 3.02 to 3.14 Å). F2 has 1 Gd at 2.22 Å and 3 K (1 at 2.64, 1 at 2.65 and 1 at 2.83 Å). F3 has 1 Gd at 2.21 Å and 3 K (1 at 2.63, 1 at 2.65 and 1 at 2.67 Å). The shortest K–K distance is 3.66 Å and K–Gd 3.76 Å.", "Formation energy: −3.290 eV per atom, from bcc K (space group Im-3m), hcp Gd (space group P6_3/mmc, antiferromagnetic in PBEsol, unlike the real metal) and F₂ molecules.", "Magnetism: undecided, since the lowest states are too close to rank with confidence. One has opposed spins and no net moment, and the results here are for another, which is ferromagnetic, with a net moment of 7.00 μB per formula unit (μ₀M = 0.434 T). The moments within atomic spheres, whose radii are about 0.4 of each atom's shortest bond and so grow with it, are Gd 6.77 μB.", "Band gap (PBEsol): 4.53 eV, from the top of the valence bands at Γ in the majority spin to the bottom of the conduction bands at the zone-boundary point k = (0.5, 0, 0) in the other. The least direct gap within one spin is 5.47 eV, at Γ. Here k is in the reciprocal axes of the conventional cell."]}, "run_times": {"this_calculation": ["PBEsol single point, 11 runs (spin-polarised): from 26 s (20 atoms, 24 k-points, light settings) to 69 s (40 atoms, 12 k-points, light settings) on 4 vCPUs (Intel Xeon), summing to 8.0 min.", "PBEsol single point, 4 runs (spin-polarised): from 7 s (40 atoms, 12 k-points, light settings) to 25 s (20 atoms, 96 k-points) on 16 vCPUs, summing to 73 s.", "PBEsol relaxation (20 atoms, 24 k-points, spin-polarised, 5 steps): 12 s on 16 vCPUs (Intel Xeon).", "PBEsol single point with band energies, 2 runs (20 atoms, 96 k-points, spin-polarised): 27 s (bands at 86 k-points) and 32 s (bands at 39 k-points) on 16 vCPUs.", "Together these used 70 vCPU-minutes."]}}